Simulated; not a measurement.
{"material": "amorphous Si₃N₄", "defect": "In in place of Si", "method": "These results are calculated by density functional theory, in the hybrid HSE06 unless a key names another functional. The film is modelled by 6 periodic cells, with no surface, which were chosen from 32 for a low energy, a wide gap and few dangling bonds. First learned NEP potentials quenched them from the melt at about 20 K/ps and a chosen density, with springs against gas molecules, and the learned PET-MAD-S 1.6 annealed those. r²SCAN then aged each by keeping whichever of over 100 local disturbances lowered it, and r²SCAN+rVV10 relaxed it to zero stress. Plain r²SCAN then relaxed its atoms once more. Each site is a random Si atom of a cell. The film only relaxes about the defect, and isn't melted or annealed with it, so an impurity that was there during growth may be bonded otherwise. Our plane-wave PAW DFT code relaxed each charge at fixed volume and spin, first in r²SCAN (500 eV) from distorted starts and from the neighbouring charges' structures, and then in HSE06 (450 eV) from the best of those, at Γ. Spin–orbit coupling and zero-point motion are left out. Charged cells have Kumagai and Oba's correction, and vertical levels that of Gake et al., both in our own code, with the film's dielectric constants from perturbation theory in r²SCAN, at Γ in one to three of its cells.", "known_error": "In our tests, mostly on vacancies, H and main-group guests in oxides and nitrides, a site's thermodynamic level in HSE06 moved by 0.05 eV in VASP at the same structures (root mean square), by 0.2 in a cell four times as large, and by 0.2 with 60% more starts, which moved a mean of six sites by 0.1. Most hardly moved, and a few by 1 eV or more. Those starts moved HSE06's vertical levels by 0.4 eV, and formation energies in both HSE06 and r²SCAN by 0.2, apart from two sites in Si₃N₄. Where we compared them, HSE06's gaps of such cells lay from about 1.5 eV under measured ones (SiO₂ and AlN) to about 1 over (Nb₂O₅), so whether a level near an edge is in a real film's gap isn't settled.", "check_against_measurements": "We found no measured level of an identified defect in an amorphous nitride. In HSE06, eleven vertical levels in amorphous oxides were 0.9 eV from measured absorption, photoemission and detrapping energies (root mean square), which misses our bar of 0.6, though an absorption also has the attraction that these leave out. The error in a change was 1.2 eV, against 2.1 for predicting none. HSE06's thermodynamic levels in two silicate glasses failed against redox potentials in melts: under 80% of pairs were in order, and changes were worse than predicting none. A melt compensates each charge and these cells don't, and the errors follow the defect's charge, by about 1 eV for each unit.", "definitions": "A level is the Fermi level at which two relaxed charges are equal in energy, whatever barrier lies between them. A vertical level keeps the atoms of its first charge, and has no attraction between electron and hole. Each method's edges are its own highest filled and lowest empty levels of the same cell with nothing added. They can be tail states, and they and the film's own traps can lie on the miscoordinated atoms that a fast quench leaves. U is the level at which a charge gains an electron less that at which it loses one. It is given only at sites where every carrier is on or beside the defect, and the spin on the In changes in both steps with no bond between anions made or broken, so its mean needn't be the difference of the mean levels. A carrier counts as spread if under about half of it lies in a sphere of 15 atoms' volume. So small a cell can't hold a shallow, hydrogen-like state. A state with no unpaired electron is spin-restricted. Each method has its own state of each charge, which is the lowest that it found, except that one with a spread carrier has to be 0.7 eV lower to count, and one with a carrier trapped elsewhere 0.5 eV. Charges that weren't tried can be lower, as the film itself can trap further carriers. A bond is any contact within 0.45 Å of the covalent radii's sum that no third atom bridges at over 80°. Formation energies have the Fermi level at the method's own valence edge, and exchange atoms with tetragonal In and Si. They leave out what the glass itself gained, where undoing the defect shows a gain. If the In held all the change, its formal valence would be the charge plus 4. An atom's spin or share is that in its Voronoi cell.", "charges_tried": ["0", "−1", "−2", "−3"], "site": "4 of 6", "place_angstrom": [4.21, 2.55, 9.93], "bonds_of_the_Si_that_was_there_in_r2scan": "N at 1.70, N at 1.71, N at 1.71, N at 1.77 Å", "the_host_cells_atoms_by_number_of_bonds_in_r2scan": {"N": {"2": 3, "3": 56, "4": 5}, "Si": {"4": 46, "5": 2}}, "structure_before_relaxing_made_from_the_r2scan_host": {"lattice_angstrom": [[10.895, -0.11, -0.23], [-0.111, 10.593, 0.037], [-0.231, 0.037, 10.568]], "positions_angstrom": {"N1": [8.18, 4.23, 0.93], "N2": [6.52, 0.1, 9.46], "N3": [7.82, 9.2, 4.79], "N4": [3.16, 2.53, 0.58], "N5": [0.16, 4.86, 8.09], "N6": [5.73, 0.32, 6.84], "N7": [5.23, 3.56, 2.25], "N8": [5.9, 0.13, 4.06], "N9": [1.57, 10.33, 7.78], "N10": [7.11, 6.58, 0.59], "N11": [5.29, 4.15, 7.15], "N12": [2.09, 9.65, 10.44], "N13": [7.27, 9.54, 2.02], "N14": [4.32, 7.58, 6.56], "N15": [3.23, 3.65, 5.17], "N16": [2.48, 4.24, 2.72], "N17": [7.47, 2.34, 8.16], "N18": [1.25, 0.19, 2.22], "N19": [9.86, 2.35, 6.88], "N20": [9.54, 6.27, 9.98], "N21": [8.59, 1.46, 0.4], "N22": [4.88, 6.47, 9.06], "N23": [1.02, 7.09, 6.51], "N24": [9.58, 3.28, 4.01], "N25": [4.81, 5.26, 4.49], "N26": [6.9, 1.74, 2.34], "N27": [1.92, 1.7, 6.45], "N28": [6.91, 8.38, 7.76], "N29": [8.71, 10.39, 7.96], "N30": [4.51, 9.2, 8.72], "N31": [4.66, 8.19, 0.63], "N32": [4.71, 6.1, 1.79], "N33": [8.92, 7.16, 2.11], "N34": [7.29, 5.13, 8.63], "N35": [2.18, 9.92, 4.8], "N36": [9.76, 3.53, 9.56], "N37": [10.87, 2.75, 1.55], "N38": [7.17, 5.26, 3.31], "N39": [8.37, 8.78, 10.25], "N40": [5.85, 2.62, 10.38], "N41": [7.79, 4.11, 5.99], "N42": [1.22, 1.8, 4.05], "N43": [1.27, 2.48, 8.97], "N44": [5.33, 8.03, 3.6], "N45": [9.33, 7.93, 6.5], "N46": [3.6, 4.05, 9.38], "N47": [-0.28, 8.82, 8.97], "N48": [2.66, 8.55, 2.48], "N49": [1.31, 4.8, 0.21], "N50": [10.42, 10.21, 5.78], "N51": [2.99, 6.85, 4.39], "N52": [9.47, 0.51, 3.03], "N53": [5.72, 2.46, 4.88], "N54": [2.82, 5.52, 7.28], "N55": [0.02, 5.5, 2.73], "N56": [2.38, 7.81, 8.79], "N57": [3.78, 1.49, 3.0], "N58": [8.13, 1.24, 5.53], "N59": [3.88, 1.31, 8.79], "N60": [9.49, 5.95, 4.81], "N61": [0.95, 4.51, 5.32], "N62": [0.29, 7.95, 4.06], "N63": [0.25, 8.2, 1.18], "N64": [6.75, 6.78, 5.57], "Si65": [7.53, 9.54, 8.91], "Si66": [2.08, 3.61, 10.06], "Si67": [6.29, 0.96, 5.51], "Si68": [5.5, 5.11, 2.94], "Si69": [5.27, 7.87, 7.98], "Si70": [10.62, 7.15, 2.35], "Si71": [8.03, 5.71, 1.96], "Si72": [4.94, 7.01, 5.02], "Si73": [5.34, 6.65, 0.23], "Si74": [1.35, 0.1, 6.06], "Si75": [7.65, 8.09, 6.18], "Si76": [7.79, 5.53, 4.99], "Si77": [4.2, 5.05, 8.19], "Si78": [5.13, 0.16, 8.33], "Si79": [10.46, 7.28, 5.35], "Si80": [6.63, 3.06, 1.33], "Si81": [-0.21, 3.17, 8.38], "Si82": [4.85, 3.74, 5.55], "Si83": [8.1, 0.59, 1.91], "Si84": [1.75, 2.88, 5.28], "Si85": [2.38, 0.58, 3.5], "Si86": [2.02, 8.28, 4.08], "Si87": [7.11, 1.65, 9.69], "Si88": [3.44, 8.7, 9.91], "Si89": [10.62, 5.05, 9.49], "Si90": [6.99, 3.97, 7.55], "Si91": [8.9, 2.9, 5.45], "Si92": [9.89, 9.35, 7.28], "Si93": [9.53, 2.9, 0.5], "Si94": [7.93, 5.56, 10.0], "Si95": [7.91, 8.21, 1.15], "Si96": [9.12, -0.08, 4.68], "Si97": [0.98, 4.37, 1.87], "Si98": [1.35, 9.15, 8.96], "Si99": [4.19, 7.75, 2.26], "Si100": [2.68, 7.22, 7.19], "Si101": [3.54, 2.98, 2.14], "Si102": [11.0, 1.32, 2.58], "Si103": [2.93, 5.1, 4.26], "Si104": [5.48, 1.63, 3.37], "Si105": [6.51, 9.3, 3.63], "Si106": [1.56, 9.36, 1.39], "Si107": [1.18, 5.39, 6.84], "Si108": [2.27, 1.35, 8.1], "Si109": [10.42, 4.69, 4.07], "Si110": [8.53, 1.32, 7.27], "Si111": [9.9, 7.98, 10.1], "In112": [4.21, 2.55, 9.93]}}, "gap_in_hse06_ev": 4.14, "gap_in_r2scan_ev": 3.26, "levels": [{"charges": "0/−1", "above_valence_edge_in_hse06_ev": 0.66, "below_conduction_edge_in_hse06_ev": 3.48, "above_valence_edge_in_r2scan_ev": 0.12, "notes_on_hse06": ["Here a carrier lies mainly on the film's atoms beyond the defect's first neighbours at charge 0, in a trap that the film has anyway or that the defect made."]}, {"charges": "−1/−2", "above_valence_edge_in_hse06_ev": 3.29, "below_conduction_edge_in_hse06_ev": 0.84, "above_valence_edge_in_r2scan_ev": 2.48}, {"charges": "−2/−3", "above_valence_edge_in_hse06_ev": 2.89, "below_conduction_edge_in_hse06_ev": 1.25, "above_valence_edge_in_r2scan_ev": 2.21}, {"charges": "−1/−3", "above_valence_edge_in_hse06_ev": 3.09, "below_conduction_edge_in_hse06_ev": 1.04, "above_valence_edge_in_r2scan_ev": 2.34}], "vertical_levels": [{"from_charge": "−2", "to_charge": "−1", "above_valence_edge_in_hse06_ev": 1.58, "below_conduction_edge_in_hse06_ev": 2.56}, {"from_charge": "−2", "to_charge": "−3", "above_valence_edge_in_hse06_ev": 4.13, "below_conduction_edge_in_hse06_ev": 0.01}, {"from_charge": "−3", "to_charge": "−2", "above_valence_edge_in_hse06_ev": 1.49, "below_conduction_edge_in_hse06_ev": 2.65}], "u_by_charge_in_hse06_ev": {"−2": -0.4}, "states_in_hse06": [{"charge": "0", "unpaired_electrons": 1, "carriers": "some trapped elsewhere in the film", "lowest_of_the_charges_tried_at_fermi_levels": "below 0.66 eV", "formation_energy_in_r2scan_ev": 5.34, "bonds_of_the_added_In": "N at 2.00, N at 2.04, N at 2.10, N at 2.11 Å", "atoms_with_most_spin": [{"atom": "N6", "spin": 0.76, "from_the_added_atom_angstrom": 4.2, "bonds": "Si at 1.65, Si at 1.68 Å"}], "other_minima": [{"uncorrected_energy_over_this_in_hse06_ev": 0.09, "unpaired_electrons": 1}], "unpaired_electrons_tried_in_either_method": [1], "starts": {"HSE06": 3, "r²SCAN": 13}, "largest_force_ev_per_angstrom": 0.009, "relaxed_positions_of_atoms_that_moved_over_0.15_angstrom": {"N4": [2.78, 2.56, 0.77], "N9": [1.13, 10.26, 7.72], "N30": [4.65, 9.08, 8.75], "N40": [6.1, 2.75, 10.35], "N45": [9.43, 8.04, 6.47], "N46": [3.46, 4.13, 9.46], "N50": [10.35, 10.29, 5.64], "N59": [3.69, 0.97, 8.55], "Si69": [5.38, 7.76, 7.98], "Si74": [1.24, 0.13, 5.9], "Si92": [10.1, 9.46, 7.28], "Si108": [2.08, 1.26, 8.06], "In112": [4.19, 2.24, 10.07]}}, {"charge": "−1", "unpaired_electrons": 0, "lowest_of_the_charges_tried_at_fermi_levels": "above 0.66 eV and below 3.09 eV", "formation_energy_in_r2scan_ev": 5.46, "correction_included_in_hse06_ev": 0.03, "bonds_of_the_added_In": "N at 2.00, N at 2.03, N at 2.11, N at 2.12 Å", "unpaired_electrons_tried_in_either_method": [0], "starts": {"HSE06": 1, "r²SCAN": 9}, "largest_force_ev_per_angstrom": 0.017, "relaxed_positions_of_atoms_that_moved_over_0.15_angstrom": {"N4": [2.78, 2.56, 0.76], "N6": [5.83, 0.22, 6.79], "N9": [1.12, 10.26, 7.72], "N30": [4.66, 9.09, 8.76], "N40": [6.1, 2.76, 10.35], "N45": [9.43, 8.05, 6.47], "N46": [3.46, 4.11, 9.45], "N50": [10.35, 10.29, 5.63], "N59": [3.69, 0.96, 8.55], "Si74": [1.23, 0.13, 5.9], "Si92": [10.09, 9.48, 7.28], "Si108": [2.09, 1.27, 8.05], "In112": [4.2, 2.21, 10.06]}}, {"charge": "−2", "unpaired_electrons": 1, "carriers": "on or beside the defect", "formation_energy_in_r2scan_ev": 7.93, "correction_included_in_hse06_ev": 0.4, "bonds_of_the_added_In": "N at 2.13, N at 2.13, N at 2.29 Å", "atoms_with_most_spin": [{"atom": "In112", "spin": 0.55}], "unpaired_electrons_tried_in_either_method": [1], "starts": {"HSE06": 1, "r²SCAN": 15}, "largest_force_ev_per_angstrom": 0.022, "relaxed_positions_of_atoms_that_moved_over_0.15_angstrom": {"N4": [2.9, 2.62, 0.75], "N6": [5.79, 0.2, 6.76], "N9": [1.35, 10.42, 7.8], "N22": [4.99, 6.51, 8.89], "N31": [4.34, 7.78, 0.51], "N32": [4.65, 5.95, 1.87], "N43": [1.5, 2.74, 8.86], "N46": [3.67, 4.76, 9.84], "N56": [2.37, 7.89, 8.64], "N59": [3.85, 1.2, 8.62], "Si66": [2.27, 3.78, 10.15], "Si73": [4.78, 6.15, 0.05], "Si99": [4.16, 7.61, 2.22], "In112": [4.12, 1.21, 10.73]}}, {"charge": "−3", "unpaired_electrons": 0, "carriers": "on or beside the defect", "lowest_of_the_charges_tried_at_fermi_levels": "above 3.09 eV", "formation_energy_in_r2scan_ev": 10.14, "correction_included_in_hse06_ev": 1.03, "bonds_of_the_added_In": "N at 2.15, N at 2.15, N at 2.40, Si at 2.58 Å", "other_minima": [{"uncorrected_energy_over_this_in_hse06_ev": 0.13, "unpaired_electrons": 0}], "unpaired_electrons_tried_in_either_method": [0, 2], "starts": {"HSE06": 2, "r²SCAN": 31}, "largest_force_ev_per_angstrom": 0.026, "relaxed_positions_of_atoms_that_moved_over_0.15_angstrom": {"N1": [8.58, 4.44, 0.82], "N4": [2.72, 2.6, 0.81], "N7": [5.03, 3.32, 2.4], "N9": [1.43, 10.45, 7.82], "N16": [2.37, 4.26, 2.87], "N22": [4.98, 6.53, 8.9], "N26": [6.78, 1.63, 2.3], "N30": [4.62, 9.19, 8.81], "N31": [4.38, 7.74, 0.56], "N32": [4.68, 5.88, 1.89], "N34": [7.43, 5.19, 8.55], "N40": [6.11, 2.98, 10.26], "N43": [1.54, 2.78, 8.84], "N46": [3.72, 4.74, 9.88], "N56": [2.37, 7.9, 8.67], "N57": [3.64, 1.43, 3.17], "Si66": [2.28, 3.79, 10.18], "Si68": [5.53, 4.9, 2.96], "Si73": [4.96, 6.14, 0.1], "Si80": [5.84, 2.4, 1.12], "Si85": [2.27, 0.51, 3.57], "Si87": [7.14, 1.81, 9.7], "Si88": [3.47, 8.55, 9.83], "Si95": [7.8, 8.11, 1.09], "Si99": [4.15, 7.53, 2.26], "Si101": [3.32, 2.93, 2.32], "In112": [3.69, 0.94, 10.83]}}]}